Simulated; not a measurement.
{"formula": "RaCe2MnS5", "space_group": "I4/mcm", "property": "magnetic ground state among collinear orders", "method": {"name": "r²SCAN", "program": "dft", "known_error": "On compounds of Ce, Yb and the actinides in our tests, it told rightly whether a magnet has a net moment or is an antiferromagnet in 29 of 41, and gave moments to 30 of 43 that have no magnetic order."}, "notes": ["The moments are spins alone, and a site's is that within a sphere whose radius is about 0.4 of its atom's shortest bond.", "A label such as S2 counts that element's sites, in the structure's order.", "The values with spin–orbit coupling rest on a further run, with no atom moved and the spins started along c. All the others leave it out. A small change in Ce's spin doesn't show that the coupling matters little.", "Nearly all the compounds of Ra from which the hull is built are copies of like elements' compounds, so a missing competing phase is likelier than usual.", "r²SCAN leaves the 4f electron of trivalent Ce at the Fermi level, which can make an insulator a metal. A partly filled 4f shell has several states in r²SCAN, and a calculation can end in one that is up to 0.1 eV per atom above the lowest.", "Beside the open 4f shell of trivalent Ce, Eu or Yb, the gap in r²SCAN usually opens at the 4f levels, and was 4 to 8 times too narrow in our tests on five oxides.", "The moment on Ce is the spin alone, without the orbital moment, which opposes the spin and is usually larger."], "caution": "Some of these results are doubtful; see the notes after them.", "values": {"magnetic_order": "ferrimagnetic", "kind_of_order_is_decided_in_this_method": false, "net_moment_μB_per_formula_unit": 2.0, "magnetisation_T": 0.11, "site_moments_μB": {"Ce": 0.99, "Mn": [3.99, -3.99], "S2": [0.02, -0.02]}, "with_spin_orbit": {"sizes_of_spin_moments_μB": {"Ce": 0.98, "Mn": 4.0}, "net_spin_moment_μB_per_formula_unit": 1.98}, "without_it_on_the_same_k_points": {"sizes_of_spin_moments_μB": {"Ce": 0.99, "Mn": 4.0}, "net_spin_moment_μB_per_formula_unit": 2.0}, "list_of_orders_from_another_structure_or_filling": [{"order": "the ground state's order (spins opposed in all of the Mn–Mn pairs at 5.63 Å, all at 6.95 Å, none of the Ce–Ce pairs at 3.61 Å and none at 4.23 Å)", "energy_meV_per_magnetic_atom": -66}, {"order": "spins opposed in all of the Mn–Mn pairs at 5.63 Å, all at 6.95 Å, none of the Ce–Ce pairs at 3.61 Å and all at 4.23 Å", "energy_meV_per_magnetic_atom": -66}, {"order": "spins opposed in all of the Mn–Mn pairs at 5.63 Å, all at 6.95 Å, all of the Ce–Ce pairs at 3.61 Å and half at 4.23 Å", "energy_meV_per_magnetic_atom": -65}, {"order": "parallel spins", "energy_meV_per_magnetic_atom": 0}, {"order": "Ce opposed to Mn", "energy_meV_per_magnetic_atom": 4.8}]}, "structure": {"cell": {"a": 7.991, "c": 13.861}, "sites": [["Ra", "4a", 0, 0, 0.25], ["Ce", "8h", 0.1628, 0.6628, 0], ["Mn", "4b", 0, 0.5, 0.25], ["S", "4c", 0, 0, 0], ["S", "16l", 0.1495, 0.6495, 0.3671]], "relaxed_in": "r²SCAN", "starting_structure": "a guess, made by putting other elements into another crystal's structure, with its cell estimated from like compounds, by learned potentials and a fit to DFT's volumes"}, "ground_state": {"method": "r²SCAN", "program": "dft", "energy_above_hull_meV_per_atom": 0}, "notes_on_the_results": {"notes": ["By their coarse meshes of k-points, the list's energies can be several meV off.", "The magnetic order is undecided, since the lowest states are too close to rank with confidence. One of them has a net moment of 7.0 μB per formula unit, and the values are for another. Mn spins are opposed in all of the Mn–Mn pairs at 5.65 Å and in all at 6.93 Å.", "This is the lowest state found from 14 collinear starts. The list's distances and energies, per Ce or Mn atom, are from rougher runs with fewer k-points, on the structure to which parallel spins first relaxed. With the two compared states relaxed and with the full k-points, this state lies 0.1 meV per Ce or Mn atom below parallel spins. The list leaves out further states, from −65 up.", "Parallel spins gain 76 meV per Ce or Mn atom by a distortion that changes the crystal's symmetry, to which an opposed order led, and the comparison allows for that. Much of that gain may come from another filling of the f orbitals, and not from the atoms' moves.", "A distortion to a lower symmetry strains the crystal by up to 0.2% and shifts atoms by up to 0.06 Å, which is averaged out in the structure that is given. Before that averaging, Ce has 8 S at 2.81 to 3.14 Å.", "The list is from before parallel spins gained 76 meV per Ce or Mn atom, so its differences hold much of that gain, and aren't couplings of the spins."]}}